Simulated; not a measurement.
{"formula": "SrBi6V4O20", "space_group": "P-1", "property": "large polarons", "method": {"name": "r²SCAN, by Fröhlich's model and Feynman's solution of it, from the band masses, the Born charges and the vibrations at Γ", "program": "dft", "known_error": "In our tests on six simple semiconductors and halides, the electrons' coupling lay within 20% of the value that follows from measurements in five (listed by Devreese, arXiv:cond-mat/0004497) and was half of it in CuCl (whose measured phonon we took from memory), and holes, edges of d or f bands and compounds of Pb, Bi or Po weren't tested."}, "notes": ["Spin–orbit coupling is left out. Where an edge is made of the levels of Bi, other than s levels, it can change that carrier's mass severalfold, and the other values change with the mass.", "Masses are in electron masses, at the polar phonons' energy from each band edge, and α is the Fröhlich coupling. The model leaves out short-range forces, which can trap a carrier whatever its α.", "Here k is in the reciprocal vectors of the cell that is given.", "The remaining notes are on the crystal's structure and ground state.", "With spin–orbit coupling a gap in r²SCAN is usually too narrow, so it needn't be nearer the real one than the gap without."], "caution": "The crystal's structure or ground state is in some doubt; see the notes after the results.", "structure": {"cell": {"a": 7.149, "b": 7.95, "c": 9.384, "alpha": 106.65, "beta": 93.75, "gamma": 112.68}, "sites": [["Sr", "1a", 0, 0, 0], ["Bi", "2i", 0.2008, 0.7104, 0.6705], ["Bi", "2i", 0.3438, 0.1264, 0.519], ["Bi", "2i", 0.4235, 0.7913, 0.0713], ["V", "2i", 0.0533, 0.275, 0.7596], ["V", "2i", 0.3446, 0.3945, 0.2607], ["O", "2i", 0.0529, 0.791, 0.4258], ["O", "2i", 0.1059, 0.2439, 0.2741], ["O", "2i", 0.1296, 0.8314, 0.1447], ["O", "2i", 0.1692, 0.5254, 0.837], ["O", "2i", 0.2318, 0.1804, 0.7575], ["O", "2i", 0.3345, 0.9097, 0.8959], ["O", "2i", 0.3541, 0.3048, 0.0751], ["O", "2i", 0.3745, 0.6313, 0.3143], ["O", "2i", 0.4453, 0.9636, 0.6281], ["O", "2i", 0.4691, 0.6257, 0.6305]], "relaxed_in": "r²SCAN", "starting_structure": "a calculated one from the Materials Project"}, "values": {"electron_frohlich_coupling": 5.24, "electron_polaron_binding_meV": 257, "electron_polaron_mass_m_e": null, "hole_frohlich_coupling": 6.56, "hole_polaron_binding_meV": null, "hole_polaron_mass_m_e": null, "mean_longitudinal_polar_phonon_meV": 45}, "ground_state": {"method": "r²SCAN", "program": "dft", "energy_above_hull_meV_per_atom": 0, "magnetic_order": "none"}, "notes_on_the_results": {"notes": ["ε∞ is 4.95 and ε₀ is 37.8, and 1/ε∞ − 1/ε₀, as a mean over directions, is 0.174. The longitudinal polar modes that screen most lie between 18 and 112 meV. One mean stands for them only roughly.", "Electrons, at a point near k = (0.14, 0.05, −0.47): the conductivity mass is 2.8, and α uses ⟨√m⟩² = 2.6. Summed over the polar modes, α is 5.24, and with a mean phonon of 45 meV the length √(ħ/2mω) is 5.6 Å. The polaron is bound by 257 meV, and its mass is 15. With the band's anisotropy, the coupling adds to the polaron's mass, to first order, as α = 6.11 would in a round band. By direction and band, the masses run from about 1.3 to 6.9 or more, so one mass stands for them only roughly. The polaron's mass counts as no value, since at so strong a coupling it rises steeply with any error in α, and the carrier may trap itself.", "Holes, at the zone-boundary point k = (0, 0.5, 0): the conductivity mass is 3.6, and α uses ⟨√m⟩² = 4.2. Summed over the polar modes, α is 6.56, and with a mean phonon of 46 meV the length √(ħ/2mω) is 4.4 Å. The polaron is bound by 342 meV, and its mass is 81. With the band's anisotropy, the coupling adds to the polaron's mass, to first order, as α = 8.90 would in a round band. By direction and band, the masses run from about 1.8 to 30 or more, so one mass stands for them only roughly. The polaron's binding and mass count as no value, since so strongly coupled a carrier may well trap itself and hop, which a large polaron's model doesn't describe. Many carriers would lie further from the edge than the band was followed, so the conductivity mass and the polaron's mass are rough.", "Each band within 0.12 eV of an edge is calculated out to 0.4 Å⁻¹ from it, and interpolated smoothly between the calculated directions. The conductivity mass is from the carriers' mean squared speed in those bands, by Boltzmann's weights. Their kT is set to two fifths of the phonons' energy, so that a parabolic band's current would be carried at that energy.", "For the coupling and the range of masses, a band is taken as a parabola in each direction, which understates α and the polaron's mass where it flattens further out. Where it doesn't reach the phonons' energy, the parabola is fitted where it comes nearest to that, and is rough. In the coupling, a split-off band counts by its Boltzmann factor at 300 K, or is left out if it's over 0.04 eV away and flat in some direction. A polaron's mass is the conductivity mass times the factor that Feynman's whole solution gives for the ellipsoid that best fits its band.", "The remaining notes are on the crystal's structure and ground state.", "The ground state's band edges weren't searched for again with spin–orbit coupling, so its gap with that may be too wide.", "Without spin–orbit coupling, a wide gap in r²SCAN of an oxide of Bi is typically within about 10% of the measured edge of absorption."]}, "run_times": {"this_property": ["r²SCAN DFPT Γ-point phonons, permittivity and Born charges with their ground state (31 atoms, 24 k-points, further k-points of its own for the field's response): 2.5 min on 16 vCPUs (AMD EPYC).", "r²SCAN DFPT Γ-point phonons with their ground state (31 atoms, 100 k-points): 6.8 min on 16 vCPUs (AMD EPYC).", "r²SCAN single point with band energies, 3 runs (31 atoms, 24 k-points): from 11 s (bands at 1 k-point) to 65 s (bands at 393 k-points) on 16 vCPUs (AMD EPYC), summing to 2.0 min.", "Together these used 3.0 vCPU-hours."]}}